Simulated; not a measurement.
{"material": "amorphous SiO₂/largely crystalline HfO₂ with an oxide layer of 75% Ta and 25% Sn", "family": "dipole layers between amorphous silica and largely crystalline hafnia", "design": {"dopant": "Ta", "codopant": "Sn", "share": 25}, "added_cations_1e14_per_cm2": {"Sn": 1.81, "Ta": 5.44}, "method": "Learned potentials made this structure. NEP89 quenched the two films, and PET-MAD relaxed them, and then, with every mass set to 25 u, melted the middle of the stack at 5000 K, held it at 3200 K for 4.5 ps, cooled it to 1400 K in 9 ps and then to 100 K, and relaxed it. r²SCAN at 500 eV (PAW, Γ point, dipole correction) then relaxed it for up to 12 steps, towards 0.12 eV/Å. Atoms tagged 0 stayed where the potentials put them, and those tagged 2 moved as one body. The undoped stacks' and crystalline oxides' values were calculated beforehand in the DFT code, with the same PAW files. A threshold shift is the vacuum step of a blank, which is the same stack with a layer of HfO₂, less this stack's.", "check_against_measurements": "This method missed its check: for six elements, differences between mean shifts were 0.32 V off, where 0.25 was allowed and predicting no change gives 0.44. That supports a large change's direction, and not its size. The other quantities are unchecked. No measured shift was compared for Sn.", "limits": "There is no silicon channel, gate metal or fixed charge, and the layer was put at the interface by hand. The potentials have no explicit long-range electrostatics. PET-MAD's energies favour large dipoles more than r²SCAN's do, so it probably exaggerates differences between layers. The slab's free faces can set its gap. The melt's height is fixed by an assumed volume for each oxide, which the added thickness mostly repeats.", "note": "This is one small glass. Its step scatters from glass to glass by 0.6 to 1.2 V, depending on the layer, so only the mean of many is a prediction. A state's shares are as the DFT code divides it among the atoms, and another division would give other shares.", "zero_of_the_shifts": "The blank only adds HfO₂ to HfO₂, which should shift nothing, yet its vacuum step lies 0.26 ± 0.05 V from that of the stack with no layer, for an unknown cause. So the zero of these shifts is unsure by about that much, and those from the blank were mostly more negative than the measured ones. This layer's mean shift is negative from the blank and positive from the stack with no layer, so the calculation doesn't show which way it moves a threshold.", "threshold_shift_of_all_cells_V": {"mean": -0.155, "standard_error": 0.073, "cells": 118, "mean_from_the_stack_with_no_layer": 0.145}, "r2SCAN": {"vacuum_step_hafnia_less_silica_eV": -1.891, "slab_gap_eV": 3.233, "highest_filled_state_shares": {"O": 0.94, "Si": 0.0, "Hf": 0.06, "Ta": 0.0, "Sn": 0.0}, "lowest_empty_state_shares": {"O": 0.55, "Si": 0.01, "Hf": 0.08, "Ta": 0.08, "Sn": 0.28}, "threshold_shift_V": 0.398, "largest_force_left_eV_per_angstrom": 0.078, "dopants": {"Sn": {"effective_coordination_number": 5.12, "oxygen_bond_angstrom": 2.056, "share_of_its_oxygens_on_Si": 0.1, "share_of_its_oxygens_on_Hf": 0.5}, "Ta": {"effective_coordination_number": 5.1, "oxygen_bond_angstrom": 1.95, "share_of_its_oxygens_on_Si": 0.3, "share_of_its_oxygens_on_Hf": 0.41}}, "Si_O_Si_bridges": 43, "oxygens_on_one_Si": 10, "O_O_bonds": 0}, "HSE06_on_that_structure": {"vacuum_step_hafnia_less_silica_eV": -1.992, "slab_gap_eV": 4.263}, "structure_from_the_learned_potentials": {"cell_angstrom": [10.5, 10.5, 30.0], "elements": "O Si Si O O Si Si O O Si O O Si O O O O O Si O O O O O O O O O Si O O Si O O O Si Si O O O Si O O O Si O O Si O O Si Si Si O Si O O O O Si O O Si Si Si O Si Si O O O O Hf Hf O Hf Hf O O O Hf Hf O O O O O O O O O O Hf O O O Hf Hf Hf O O O O O O Hf O Hf O O O O O O O O O Hf Hf Hf O O O Hf O O O Hf O O Hf Hf Hf O O Hf O O Hf O O Hf O Hf O O Ta O O O Sn Ta O O Ta O O O O O O O Ta Ta O O O O Sn Ta O", "tags": "100010111110100100110000101010101110111100001000010111000110101000100110121112112212122212122221121221112221121211222221211111121211212222111122111111111111111111111111111", "positions_angstrom": [[10.21, 0.135, 10.133], [2.773, 7.508, 6.325], [5.548, 6.995, 7.129], [3.584, 1.217, 8.07], [2.681, 2.146, 10.565], [3.217, 6.475, 8.836], [0.057, 5.058, 10.802], [1.695, 9.368, 15.691], [3.606, 10.339, 10.761], [3.364, 9.626, 12.269], [8.358, 2.552, 9.321], [2.497, 7.604, 7.925], [2.446, 0.218, 15.15], [8.548, 8.969, 6.168], [0.393, 4.509, 6.904], [9.927, 8.004, 14.291], [6.854, 7.806, 7.641], [10.115, 5.268, 9.267], [3.73, 1.19, 9.776], [4.741, 8.808, 12.598], [9.142, 8.653, 8.738], [6.147, 5.694, 6.368], [2.276, 0.732, 5.938], [8.913, 0.657, 7.705], [1.4, 4.21, 10.912], [10.33, 0.14, 5.56], [8.997, 9.751, 12.21], [8.212, 4.478, 7.611], [8.882, 0.348, 11.062], [4.796, 1.503, 5.788], [8.635, 1.83, 11.716], [2.027, 4.667, 6.858], [2.868, 6.728, 10.393], [9.439, 1.748, 16.993], [5.179, 1.921, 9.98], [0.05, 9.358, 9.158], [5.446, 3.529, 9.832], [2.868, 0.085, 13.54], [6.529, 7.108, 16.432], [2.171, 8.506, 12.201], [6.69, 4.342, 7.068], [7.545, 0.778, 5.444], [4.416, 7.71, 6.173], [2.776, 3.269, 6.448], [5.12, 1.449, 15.708], [5.593, 3.934, 8.211], [2.401, 5.958, 5.89], [9.656, 5.201, 7.72], [9.346, 6.672, 7.109], [7.03, 8.843, 13.863], [8.824, 0.057, 6.172], [2.843, 3.605, 11.278], [1.606, 7.484, 11.1], [0.915, 8.32, 9.947], [1.202, 10.078, 6.265], [2.55, 5.073, 8.346], [4.798, 6.534, 8.49], [0.443, 6.439, 11.593], [4.159, 4.262, 10.517], [6.364, 1.635, 6.201], [2.342, 3.774, 16.491], [6.475, 1.238, 7.783], [8.241, 3.151, 10.84], [3.366, 1.736, 6.555], [7.773, 1.135, 8.767], [0.888, 9.844, 7.856], [5.566, 8.098, 13.818], [8.456, 7.984, 7.433], [6.737, 3.186, 5.956], [3.05, 3.75, 12.897], [7.61, 0.151, 10.034], [1.851, 8.677, 5.672], [4.448, 2.983, 20.479], [4.556, 2.205, 24.13], [6.223, 1.566, 16.994], [1.055, 3.219, 20.383], [9.825, 0.626, 19.018], [2.805, 1.057, 24.554], [9.904, 4.613, 20.897], [6.406, 4.76, 17.159], [2.803, 10.122, 23.027], [6.309, 10.121, 23.025], [9.904, 2.04, 20.528], [4.556, 3.458, 22.548], [2.912, 7.305, 20.672], [6.308, 8.748, 24.495], [9.806, 8.747, 24.506], [8.067, 8.71, 22.543], [8.007, 1.487, 19.088], [2.804, 6.309, 24.555], [1.147, 1.631, 18.539], [4.556, 0.733, 22.739], [9.804, 4.867, 23.031], [8.056, 5.986, 22.735], [6.307, 1.056, 24.553], [5.107, 6.843, 18.826], [8.236, 8.567, 20.475], [4.556, 7.456, 24.127], [1.201, 8.286, 20.544], [1.048, 8.71, 22.543], [8.058, 3.46, 22.546], [0.552, 4.12, 18.581], [6.22, 9.294, 17.8], [6.315, 0.993, 14.69], [1.055, 0.737, 22.738], [2.803, 4.869, 23.033], [4.555, 5.983, 22.74], [3.163, 6.035, 19.263], [4.459, 1.288, 19.059], [6.308, 3.498, 24.501], [8.194, 4.397, 18.956], [8.058, 0.736, 22.735], [10.25, 4.172, 15.914], [9.846, 7.266, 20.644], [1.055, 3.458, 22.551], [2.802, 8.749, 24.495], [6.306, 6.308, 24.554], [8.058, 2.203, 24.129], [6.306, 4.87, 23.03], [7.997, 8.264, 17.173], [4.557, 8.708, 22.543], [1.153, 6.767, 18.976], [10.095, 7.246, 16.949], [8.046, 3.057, 20.473], [4.66, 8.375, 15.131], [6.598, 9.794, 20.66], [4.556, 5.323, 15.261], [8.057, 7.456, 24.126], [8.96, 0.949, 14.31], [9.802, 3.496, 24.505], [6.293, 0.488, 19.01], [4.711, 8.107, 17.07], [1.052, 7.457, 24.128], [2.672, 2.031, 20.606], [9.803, 6.304, 24.556], [9.806, 10.118, 23.029], [9.806, 1.052, 24.556], [1.054, 5.984, 22.74], [2.686, 0.362, 19.19], [7.857, 6.92, 19.018], [2.474, 9.928, 20.872], [9.797, 5.758, 19.24], [2.806, 3.498, 24.506], [1.055, 2.203, 24.133], [3.881, 0.416, 15.975], [8.41, 9.742, 16.0], [7.889, 1.766, 15.59], [6.064, 6.533, 13.77], [4.583, 4.386, 19.039], [1.684, 5.621, 14.61], [1.49, 8.222, 17.306], [6.361, 5.37, 18.911], [8.395, 5.951, 15.074], [4.362, 2.751, 15.138], [8.764, 9.439, 14.074], [9.258, 4.291, 11.399], [6.442, 4.691, 20.789], [1.464, 1.49, 15.561], [6.749, 3.819, 10.786], [2.669, 4.593, 20.753], [0.861, 9.512, 18.775], [9.777, 9.9, 20.864], [6.632, 5.403, 15.297], [0.7, 2.874, 16.807], [8.634, 9.457, 18.685], [3.333, 9.289, 18.077], [6.243, 2.101, 20.63], [7.395, 3.499, 15.083], [10.356, 6.136, 15.147], [3.157, 4.268, 14.799], [3.001, 6.871, 17.267]]}, "structure_after_r2SCAN": {"cell_angstrom": [10.5, 10.5, 30.0], "elements": "O Si Si O O Si Si O O Si O O Si O O O O O Si O O O O O O O O O Si O O Si O O O Si Si O O O Si O O O Si O O Si O O Si Si Si O Si O O O O Si O O Si Si Si O Si Si O O O O Hf Hf O Hf Hf O O O Hf Hf O O O O O O O O O O Hf O O O Hf Hf Hf O O O O O O Hf O Hf O O O O O O O O O Hf Hf Hf O O O Hf O O O Hf O O Hf Hf Hf O O Hf O O Hf O O Hf O Hf O O Ta O O O Sn Ta O O Ta O O O O O O O Ta Ta O O O O Sn Ta O", "tags": "100010111110100100110000101010101110111100001000010111000110101000100110121112112212122212122221121221112221121211222221211111121211212222111122111111111111111111111111111", "positions_angstrom": [[10.237, 0.187, 10.07], [2.773, 7.508, 6.325], [5.548, 6.995, 7.129], [3.584, 1.217, 8.07], [2.677, 2.021, 10.516], [3.217, 6.475, 8.836], [0.058, 4.989, 10.78], [1.796, 9.16, 15.364], [3.674, 10.211, 10.585], [3.489, 9.467, 12.064], [8.353, 2.548, 9.325], [2.497, 7.604, 7.925], [2.579, 0.01, 14.879], [8.548, 8.969, 6.168], [0.393, 4.509, 6.904], [10.066, 7.756, 13.98], [6.854, 7.806, 7.641], [10.115, 5.268, 9.267], [3.766, 1.124, 9.722], [4.844, 8.568, 12.244], [9.142, 8.653, 8.738], [6.147, 5.694, 6.368], [2.276, 0.732, 5.938], [8.913, 0.657, 7.705], [1.376, 4.101, 10.857], [10.33, 0.14, 5.56], [9.04, 9.574, 11.965], [8.212, 4.478, 7.611], [8.898, 0.324, 10.992], [4.796, 1.503, 5.788], [8.618, 1.776, 11.698], [2.027, 4.667, 6.858], [2.852, 6.684, 10.385], [9.504, 1.522, 16.613], [5.193, 1.883, 9.975], [0.05, 9.358, 9.158], [5.442, 3.492, 9.816], [3.104, -0.031, 13.316], [6.602, 6.795, 16.045], [2.22, 8.437, 12.156], [6.69, 4.342, 7.068], [7.545, 0.778, 5.444], [4.416, 7.71, 6.173], [2.776, 3.269, 6.448], [5.219, 1.226, 15.412], [5.593, 3.934, 8.211], [2.401, 5.958, 5.89], [9.656, 5.201, 7.72], [9.346, 6.672, 7.109], [7.132, 8.512, 13.548], [8.824, 0.057, 6.172], [2.822, 3.488, 11.186], [1.59, 7.428, 11.086], [0.868, 8.296, 9.978], [1.202, 10.078, 6.265], [2.55, 5.073, 8.346], [4.798, 6.534, 8.49], [0.468, 6.347, 11.601], [4.122, 4.194, 10.458], [6.364, 1.635, 6.201], [2.415, 3.55, 16.287], [6.475, 1.238, 7.783], [8.223, 3.118, 10.85], [3.366, 1.736, 6.555], [7.773, 1.135, 8.767], [0.888, 9.844, 7.856], [5.649, 7.816, 13.449], [8.456, 7.984, 7.433], [6.737, 3.186, 5.956], [3.06, 3.546, 12.788], [7.6, 0.133, 10.005], [1.851, 8.677, 5.672], [4.523, 2.649, 20.048], [4.635, 1.885, 23.693], [6.361, 1.308, 16.657], [1.134, 2.89, 19.968], [9.905, 0.299, 18.657], [2.884, 0.737, 24.117], [9.979, 4.301, 20.471], [6.533, 4.414, 16.725], [2.882, 9.803, 22.59], [6.388, 9.801, 22.588], [9.988, 1.72, 20.149], [4.635, 3.138, 22.111], [3.0, 6.964, 20.248], [6.387, 8.428, 24.058], [9.885, 8.427, 24.069], [8.146, 8.39, 22.107], [8.107, 1.169, 18.7], [2.883, 5.989, 24.118], [1.208, 1.312, 18.156], [4.635, 0.414, 22.302], [9.882, 4.548, 22.594], [8.134, 5.666, 22.298], [6.386, 0.736, 24.116], [5.174, 6.502, 18.406], [8.305, 8.236, 20.063], [4.634, 7.136, 23.69], [1.296, 7.95, 20.118], [1.127, 8.39, 22.107], [8.137, 3.14, 22.11], [0.559, 3.791, 18.173], [6.279, 8.974, 17.413], [6.377, 0.747, 14.354], [1.134, 0.417, 22.301], [2.881, 4.549, 22.596], [4.633, 5.663, 22.304], [3.244, 5.704, 18.833], [4.548, 0.952, 18.662], [6.386, 3.178, 24.064], [8.273, 4.084, 18.538], [8.137, 0.417, 22.298], [10.343, 3.874, 15.445], [9.926, 6.957, 20.215], [1.134, 3.139, 22.114], [2.88, 8.429, 24.058], [6.385, 5.988, 24.117], [8.137, 1.884, 23.692], [6.385, 4.55, 22.593], [8.057, 7.944, 16.807], [4.636, 8.388, 22.107], [1.241, 6.424, 18.565], [10.164, 6.922, 16.585], [8.137, 2.744, 20.052], [4.743, 8.131, 14.75], [6.677, 9.478, 20.266], [4.646, 5.164, 15.03], [8.136, 7.136, 23.689], [9.068, 0.658, 14.023], [9.88, 3.176, 24.068], [6.392, 0.171, 18.622], [4.789, 7.776, 16.672], [1.131, 7.137, 23.691], [2.749, 1.702, 20.191], [9.882, 5.984, 24.119], [9.885, 9.798, 22.592], [9.884, 0.733, 24.119], [1.132, 5.664, 22.303], [2.768, 0.046, 18.76], [7.918, 6.601, 18.609], [2.547, 9.602, 20.431], [9.859, 5.456, 18.822], [2.884, 3.178, 24.069], [1.134, 1.883, 23.696], [3.98, 0.21, 15.753], [8.484, 9.455, 15.683], [7.967, 1.533, 15.217], [6.096, 6.238, 13.364], [4.677, 4.038, 18.594], [1.79, 5.453, 14.375], [1.572, 7.906, 16.891], [6.43, 5.026, 18.47], [8.464, 5.71, 14.643], [4.491, 2.568, 14.918], [8.851, 9.145, 13.791], [9.257, 4.246, 11.406], [6.52, 4.378, 20.36], [1.574, 1.272, 15.238], [6.729, 3.78, 10.8], [2.759, 4.255, 20.31], [0.92, 9.174, 18.351], [9.849, 9.578, 20.445], [6.709, 5.113, 14.877], [0.737, 2.608, 16.443], [8.681, 9.153, 18.299], [3.399, 8.935, 17.694], [6.33, 1.793, 20.207], [7.474, 3.25, 14.608], [10.414, 5.858, 14.756], [3.242, 4.088, 14.639], [3.062, 6.555, 16.843]]}, "run_times": ["melt and quench of 2 cells with the learned potential PET-MAD, 64 runs (171 atoms): 2,475 to 5,397 s each on 4 vCPUs (AMD EPYC, Intel Xeon).", "r²SCAN relaxation, 128 runs (171 atoms): 139 to 2,448 s each on 16 vCPUs (AMD EPYC, Intel Xeon).", "HSE06 single point, 4 runs (171 atoms): 484 to 1,053 s each on 16 vCPUs (AMD EPYC, Intel Xeon)."]}